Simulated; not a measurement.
{"formula": "ZrFe2Si2", "space_group": "I4/mmm", "property": "band gap", "method": {"name": "HSE06, without phonons or spin–orbit coupling", "program": "dft", "known_error": "In our tests HSE06 closed several narrow gaps, of up to 0.3 eV, and an optical one of 0.75 eV. A zero can also be false where the real crystal has a lower symmetry."}, "notes": ["The remaining notes are on the crystal's structure and ground state.", "r²SCAN can give a metal moments that are too large, or that the real one lacks, and can choose the wrong order."], "caution": "The crystal's structure or ground state is in some doubt; see the notes after the results.", "structure": {"cell": {"a": 3.676, "c": 10.563}, "sites": [["Zr", "2a", 0, 0, 0], ["Fe", "4d", 0, 0.5, 0.25], ["Si", "4e", 0, 0, 0.3912]], "relaxed_in": "r²SCAN", "starting_structure": "a calculated one from the Materials Project"}, "values": {"band_gap_eV": 0.0}, "ground_state": {"method": "r²SCAN", "program": "dft", "energy_above_hull_meV_per_atom": 0, "band_gap_eV": 0.0, "magnetic_order": "antiferromagnetic"}, "notes_on_the_results": {"notes": ["The remaining notes are on the crystal's structure and ground state.", "The crystal's relaxation moved far from the starting structure."]}, "run_times": {"this_property": ["HSE06 single point with band energies (10 atoms, 128 k-points, bands at 5 k-points, spin-polarised): 5.6 min on 16 vCPUs (Intel Xeon).", "HSE06 single point (10 atoms, 128 k-points, spin-polarised): 2.3 min on 16 vCPUs (AMD EPYC).", "Together these used 2.1 vCPU-hours."]}}